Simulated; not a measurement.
{"formula": "TlAgFeBr4", "space_group": "I-4", "property": "orbital make-up of the electronic states", "method": {"name": "r²SCAN+U+rVV10 (U = 2.5 eV on Fe), with Löwdin's projections of the states", "program": "our DFT code", "known_error": "In our tests on eleven compounds of Cr to Ni, VASP's U, which acts on other orbitals than our DFT code's, gave the d states 1 to 9 points more of the valence edge, in one made the lowest empty state another band's, and moved the d states' centre up by up to 0.4 eV and the anion's p down by up to 0.6 in the five where those were compared, while another choice of orbitals often changes a share by 10 to 60% of itself."}, "notes": ["Our DFT code projects the states on free atoms' orbitals, made orthogonal by Löwdin's method, and our own script averages over energy, so counts and shares are approximate.", "A shell's centre is the mean energy of the middle 80% of its filled states, over all its element's atoms, and its marks are the means around their 10% and 90% points. Its count includes its share of the bonds, so a formally empty shell has one too.", "Energies are from the valence-band top, and states are counted down to −12 eV, or −17 for Tl 6s, Tl 6p and Br 4p. A shell may have gaps between its marks, so its centre is a mean and needn't be a level. Weight in a distant band can pull a mark far out, and the centre too.", "The U lowers the filled states of the shell that it acts on and raises the empty ones, so these figures depend on its size.", "The shares of the highest filled and the lowest empty state are means over any states that are degenerate with them. Those within 0.3 eV can differ, since a flatter band nearby can outweigh that state.", "The rest of the states lies in shells that aren't named, such as most elements' outer s, or in no orbital, as between the atoms. Most metals' empty p shells aren't projected on, so their neighbours' counts and shares take in part of that weight.", "These states are calculated without spin–orbit coupling, which would split Br 4p and Tl 6p.", "The remaining notes are on the crystal's structure and ground state.", "In our tests on five chlorides and bromides, the gap in r²SCAN with a U was up to 1.5 eV too narrow.", "r²SCAN+U+rVV10 can choose the wrong magnetic order, or give one to a crystal that really has none."], "caution": "The crystal's structure or ground state is in some doubt; see the notes after the results.", "structure": {"cell": {"a": 7.531, "c": 8.103}, "sites": [["Tl", "2a", 0, 0, 0], ["Ag", "2b", 0, 0, 0.5], ["Fe", "2c", 0, 0.5, 0.25], ["Br", "8g", 0.1903, 0.2514, 0.3483]], "relaxed_in": "r²SCAN+U+rVV10 (U = 2.5 eV on Fe)", "starting_structure": "a calculated one from the Alexandria database"}, "values": {"filled_shells": {"Tl 6s": {"electrons_per_atom": 2.0, "centre_eV": -3.78, "lower_mark_eV": -5.2, "upper_mark_eV": -0.6}, "Tl 6p": {"electrons_per_atom": 0.8, "centre_eV": null, "lower_mark_eV": null, "upper_mark_eV": -1.0}, "Ag 4d": {"electrons_per_atom": 9.9, "centre_eV": -2.14, "lower_mark_eV": -3.5, "upper_mark_eV": -0.6}, "Fe 3d": {"electrons_per_atom": 6.2, "centre_eV": -4.24, "lower_mark_eV": -5.5, "upper_mark_eV": -0.8}, "Br 4p": {"electrons_per_atom": 5.5, "centre_eV": -2.33, "lower_mark_eV": -4.2, "upper_mark_eV": -0.6}}, "shares_within_0.3_eV_of_the_valence_band_top_percent": {"Br 4p": 52, "Ag 4d": 23, "Fe 3d": 19, "Tl 6s": 5, "Tl 6p": 1, "the rest": 2}, "shares_within_0.3_eV_of_the_conduction_band_bottom_percent": {"Fe 3d": 90, "Br 4p": 3, "Tl 6p": 2, "the rest": 5}, "shares_of_the_highest_filled_state_percent": {"Br 4p": 70, "Ag 4d": 21, "Fe 3d": 8, "the rest": 1}, "shares_of_the_lowest_empty_state_percent": {"Fe 3d": 91, "Tl 6p": 3, "Br 4p": 1, "the rest": 5}, "other_spins_edge_below_the_valence_band_top_eV": 0.06, "other_spins_edge_above_the_conduction_band_bottom_eV": 1.11, "top_and_bottom_have_opposite_spins": true}, "ground_state": {"method": "r²SCAN+U+rVV10", "program": "our DFT code", "energy_above_hull_meV_per_atom": 122, "magnetic_order": "ferromagnetic", "kind_of_order_is_decided_in_this_method": false}, "notes_on_the_results": {"notes": ["Part of Tl 6p lies far down, among the s bands, which pull its lower mark down to −14.6 eV, and can pull its centre too, which comes out at −4.49 eV, so neither is given as a value.", "The remaining notes are on the crystal's structure and ground state.", "The crystal's relaxation moved far from the starting structure.", "The magnetic order is undecided, since the lowest states are too close to rank with confidence.", "The gap depends on the order: in r²SCAN+U+rVV10 and on the same k-points, another state, with opposed spins and no net moment, has a gap that is 0.10 eV wider.", "The electrons with a U may settle in several states, and this is the lowest that a search found in this cell."]}, "run_times": {"this_property": ["Our DFT code, r²SCAN+U+rVV10 single point with density of states (7 atoms, 5×5×5 k-mesh, 11×11×11 k-mesh for the density of states, spin-polarised): 47 s on 16 vCPUs (Intel Xeon)."]}}